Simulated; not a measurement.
{"formula": "ZnGa2S4", "space_group": "I-4", "property": "second-order optical susceptibility", "method": {"name": "r²SCAN perturbation theory to third order, for the electrons at low frequency with the ions held", "program": "The DFT code, with our own scripts for the figures over directions", "known_error": "In our tests on 17 crystals with gaps over 1.5 eV in r²SCAN, a main entry was typically 15% from the one measured with infrared light and at worst 3 times it, in NaNO₂, and small entries were far rougher."}, "notes": ["The response has local fields but no excitons, and keeps r²SCAN's own gap, which is about 2.9 eV on its k-mesh, though a mesh can miss the band edges.", "d is half of χ⁽²⁾, in Voigt's notation with x, y and z along a, b and c. Symmetry, and Kleinman's at low frequency, gives the entries that aren't listed, and all change sign in the inverted crystal.", "A powder's d is Kurtz and Perry's root mean square over orientations, which ignores phase matching. The largest d is a size, without its sign.", "Miller's ratio is the powder's d over the cube of the mean linear susceptibility.", "A direction in square brackets is a lattice vector's.", "The remaining notes are on the crystal's structure and ground state.", "The gap in r²SCAN is typically 20 to 30% too narrow, by our tests."], "values": {"powder_d_pm_per_V": 13.5, "largest_d_with_pump_and_harmonic_polarised_alike_pm_per_V": 18.5, "light_polarised_for_that_d": "along [221]", "d_pm_per_V": {"d14": 16.0, "d31": -0.57}, "refractive_indices_for_light_polarised": {"across c": 2.34, "along c": 2.362}, "miller_ratio_pm_per_V": 0.148}, "structure": {"cell": {"a": 5.311, "c": 10.399}, "sites": [["Zn", "2a", 0, 0, 0], ["Ga", "2b", 0, 0, 0.5], ["Ga", "2c", 0, 0.5, 0.25], ["S", "8g", 0.241, 0.2503, 0.6301]], "relaxed_in": "r²SCAN", "starting_structure": "a calculated one from the Materials Project"}, "ground_state": {"method": "r²SCAN", "program": "dft", "energy_above_hull_meV_per_atom": 0, "magnetic_order": "none"}, "run_times": {"this_property": ["r²SCAN DFPT Raman tensors and χ⁽²⁾ with their ground state (7 atoms, 5×5×5 k-mesh, 5×5×5 k-mesh for the density and further k-points of its own for the field's response): 78 s on 16 vCPUs (AMD EPYC)."]}}